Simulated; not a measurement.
{"title": "Dissociative adsorption, on bare monoclinic HfO₂(-111): TiCl₄ dissociates at its bond to Cl", "sort": "dissociative adsorption", "process": "Steps of this sort occur in chemical vapour and atomic layer deposition. These molecules and this surface are one of many combinations that were calculated for comparison, and need not be a working process.", "equation": "TiCl₄ → TiCl₃* + Cl*", "notation": "A star marks what is bound to the surface.", "surface": "bare monoclinic HfO₂(-111)", "molecules": ["TiCl₄, titanium tetrachloride"], "series": [{"series": "on several surfaces: TiCl₄ dissociates at its bond to Cl", "what_changes": "the surface", "here": "bare monoclinic HfO₂(-111)"}, {"series": "on bare monoclinic HfO₂(-111): MCl₄ dissociates at its bond to Cl", "what_changes": "the central atom M", "here": "Ti"}, {"series": "on bare monoclinic HfO₂(-111): TiL₄ dissociates at its bond to L", "what_changes": "the ligand L", "here": "Cl"}, {"series": "on bare monoclinic HfO₂(-111): TiCl₄ loses one Cl after another, the first as it arrives from the gas", "what_changes": "the number of ligands already lost", "here": 0}], "method": {"slab": "The slab was cut from the bulk crystal, with 3 trilayers, of which the lowest is held. Its back is bare and relaxed. The cell has r²SCAN+rVV10's own lattice constants. For this record DFT relaxed all but the 36 held atoms of the slab's 108 (Hf₃₆O₇₂), in a periodic cell of 11.87 by 12.09 Å at 114° (1.31 nm²) that is 25 Å high. Any DFT that went into making the slab beforehand, as for its lattice constants, was done in our DFT code, another plane-wave PAW code.", "dft": "Plane-wave PAW DFT in VASP 6.6.1, with a cutoff of 500 eV, the Γ point alone, Gaussian smearing of 0.01 eV and a dipole correction. Each gas is one molecule in a box, at the same cutoff. The PAW datasets are VASP's Cl_h, Hf_sv_GW, O_GW_new and Ti_sv_GW, whose projectors are applied in real space on slabs. Structures were converged on r²SCAN+rVV10's own forces, to 0.03 eV/Å unless a doubt says otherwise, by our optimiser, in which a learned potential only chooses the next point. Each energy is then a single point from a fresh start, with its total moment held at a whole number. Where a closed shell on a slab had orbitals that polarise easily, or a narrow gap, a start with opposed moments was tried too, and a triplet if that won, if the gap was narrow or, in r²SCAN+rVV10, if one atom had filled and empty levels close together. A molecule with a small gap was tried at other total moments. Other methods began from r²SCAN+rVV10's moments, and on a slab kept an open shell's total. The lowest state is given, and that search can miss a lower one. The values in HSE06-D3(BJ), rev-vdW-DF2 and RPBE are such single points on r²SCAN+rVV10's structures, and not those methods' own minima or saddles. RPBE has no dispersion term, so can put a state that dispersion binds, as it does a large adsorbed molecule, far too high. Short launches in RPBE start each run, seed its spins, and print the charges of r²SCAN+rVV10's orbitals, which they then hold still. Their energies and forces, of which VASP can warn, aren't used.", "search": "Paths were searched with the potential PET-MAD (PET-MAD-S 1.6, learned from r²SCAN without spin), with D3(BJ) added. From 16 choices of reacting atoms it relaxed 191 poses with the bonds half made, tried to climb from 15 of them to saddles, and drove the bonds from 20 other starts, and found 11 paths, repeats included. The choices were of these sorts: with the molecule's Ti brought to an O atom bonded to two Hf, and its Cl to a Hf atom bonded to six O, across the bond between those; with the molecule's Ti brought to an O atom bonded to two Hf, and its Cl to a Hf atom bonded to six O; with the molecule's Ti brought to an O atom bonded to three Hf, and its Cl to a Hf atom bonded to six O, across the bond between those; with the molecule's Ti brought to an O atom bonded to three Hf, and its Cl to a Hf atom bonded to six O; with the molecule's Ti brought to an O atom bonded to four Hf, and its Cl to a Hf atom bonded to six O; with the molecule's Ti brought to an O atom bonded to four Hf, and its Cl to a Hf atom bonded to six O, across the bond between those. A second learned potential made 134 further searches for saddles and relaxed 200 poses of the adsorbed gas. 4 of the lowest paths were then tried in DFT. The record gives one that runs downhill from the gas if there is one, and otherwise the lowest, preferring those without side reactions. Each saddle has a negative curvature in DFT, and was followed down on both sides. A lower path, or another reaction altogether, may exist. Any barrier between the gas and the path's start wasn't searched for in DFT.", "zero_point_terms": "They are harmonic, from the vibrations of 16 atoms at and around the reacting bonds, with all the others held. Each is for r²SCAN+rVV10's own states, and needn't suit a method whose value is between others. DFT's are from central differences of 0.03 Å, which soften the turning of an X–H, so that a free H₂'s or HF's reads up to about 200i cm⁻¹. "}, "known_errors": ["This sort of step missed our check against measurements. Against 2 measured activation energies of water's and methanol's sticking on Si(001), with zero-point terms added, r²SCAN+rVV10 was off by 0.45 eV on average (123% of their mean size), and too low in each. On the same structures the error was 0.27 eV (74%) in HSE06-D3(BJ), 0.33 eV (92%) in rev-vdW-DF2, 0.15 eV (40%) in RPBE. An apparent activation energy of sticking is only a rough measure of the saddle's energy from the gas. No precursor was checked. These checks, and any counts of repeated searches, are from calculations in our DFT code, another code. On our DFT code's structures for 81 cases, VASP's barriers and energies differed from that code's by a mean 0.016 eV in r²SCAN+rVV10 (1.4% of their mean size), by 0.009 eV or less in HSE06-D3(BJ) and RPBE (under 1%), and by 0.031 eV in rev-vdW-DF2 (3%). In the 38 quickest of 64 cases that were repeated whole, r²SCAN+rVV10's values differed by a median 0.013 eV (1%). But three of those searches ended with another path or site, and had values up to fourfold, or 1.5 eV, apart.", "In 97 random steps of this kind, searched with one potential, a second search with twice the tries found a path more than 0.1 eV lower, or one with no barrier, in 16, where barriers averaged 0.9 eV. Three slower ones hadn't ended, and neither search can find a mechanism that wasn't among its routes.", "In our DFT code, a finer k-mesh moved barriers and reaction energies by under 0.01 eV on average (under 1%), and by 0.17 eV at most.", "Energies are electronic ones, extrapolated to no smearing, with no zero-point, thermal or entropy terms and no spin–orbit coupling. They hold for this slab and coverage, and the slab's size wasn't varied for this case."], "reacting_bonds": {"site_and_mechanism": "with the molecule's Ti brought to an O atom bonded to three Hf, and its Cl to a Hf atom bonded to six O", "bonds_to_form": ["Ti109–O87", "Cl110–Hf98"], "bonds_to_break": ["Ti109–Cl110"]}, "outcome": "One saddle was found on the path.", "values": [{"quantity": "barrier", "definition": "The energy of the saddle less that of the path's start.", "eV": {"r²SCAN+rVV10": 0.36, "HSE06-D3(BJ)": 0.33, "rev-vdW-DF2": 0.39, "RPBE": 0.52}, "agreement": "The slab's 3 methods with dispersion span 0.06 eV, or 17% of r²SCAN+rVV10's value.", "zero_point_term_to_add_eV": {"r²SCAN+rVV10": 0.01}}, {"quantity": "saddle's energy from the gas", "definition": "The energy of the saddle less that of the reactants apart. It's negative where the saddle lies below the gas's level.", "eV": {"r²SCAN+rVV10": -2.78, "HSE06-D3(BJ)": -3.06, "rev-vdW-DF2": -2.28, "RPBE": -0.43}, "agreement": "The slab's 3 methods with dispersion agree on the sign, and span 0.78 eV, or 28% of r²SCAN+rVV10's value. RPBE, without dispersion, has the same sign as r²SCAN+rVV10.", "zero_point_term_to_add_eV": {"r²SCAN+rVV10": 0.03}}, {"quantity": "reverse barrier", "definition": "The energy of the saddle less that of the path's end.", "eV": {"r²SCAN+rVV10": 0.27, "HSE06-D3(BJ)": 0.25, "rev-vdW-DF2": 0.27, "RPBE": 0.2}, "agreement": "The slab's 3 methods with dispersion span 0.02 eV, or 7% of r²SCAN+rVV10's value.", "zero_point_term_to_add_eV": {"r²SCAN+rVV10": 0.0}}, {"quantity": "adsorption energy", "definition": "The energy of the path's start less that of the reactants apart. It's negative where the gas binds, before it reacts. Places near the reacting sites were searched, and DFT also began from the lowest pose of a separate search over the whole face.", "eV": {"r²SCAN+rVV10": -3.14, "HSE06-D3(BJ)": -3.39, "rev-vdW-DF2": -2.66, "RPBE": -0.95}, "agreement": "The slab's 3 methods with dispersion agree on the sign, and span 0.73 eV, or 23% of r²SCAN+rVV10's value. RPBE, without dispersion, has the same sign as r²SCAN+rVV10.", "zero_point_term_to_add_eV": {"r²SCAN+rVV10": 0.03}}, {"quantity": "reaction energy", "definition": "The energy of the path's end less that of the reactants apart. It's negative where the step releases energy. The product is the minimum in which this path ends, and may not be the lowest.", "eV": {"r²SCAN+rVV10": -3.05, "HSE06-D3(BJ)": -3.31, "rev-vdW-DF2": -2.55, "RPBE": -0.62}, "agreement": "The slab's 3 methods with dispersion agree on the sign, and span 0.76 eV, or 25% of r²SCAN+rVV10's value. RPBE, without dispersion, has the same sign as r²SCAN+rVV10.", "zero_point_term_to_add_eV": {"r²SCAN+rVV10": 0.04}}, {"quantity": "reaction energy to the lowest product found", "definition": "The same equation's energy, to the lowest product of a separate search over sites and conformers, which a learned potential proposed and DFT relaxed. No path to that product was calculated. This case's series take this value. Its route or site, before it relaxed: with the molecule's Ti brought to an O atom bonded to two Hf, and its Cl to a Hf atom bonded to six O, across the bond between those. In it Hf97 is bonded to O73, O76, O100, O94, O103, O107 and Cl110; O107 is bonded to Ti109, Hf83 and Hf97; Ti109 is bonded to O107, O104, Cl111, Cl112 and Cl113; Cl110 is bonded to Hf90 and Hf97.", "eV": {"r²SCAN+rVV10": -3.12, "HSE06-D3(BJ)": -3.36, "rev-vdW-DF2": -2.66, "RPBE": -0.85}, "agreement": "The slab's 3 methods with dispersion agree on the sign, and span 0.70 eV, or 22% of r²SCAN+rVV10's value. RPBE, without dispersion, has the same sign as r²SCAN+rVV10."}], "rate_constants": {"about": "log₁₀ of rates in s⁻¹ over one saddle at one site, by harmonic transition-state theory. Each takes its method's energies, and r²SCAN+rVV10's quantum vibrations of the atoms that the zero-point terms cover, with those under 50 cm⁻¹ raised to that. The spread is that of the methods with dispersion. It isn't the whole error, since tunnelling, other paths, anharmonic motion and the other atoms' entropy are left out. None is given where a barrier is too low for the theory, or from a molecule that the method binds by under 3kT. They haven't been checked against measurements, and aren't rates of growth or etching.", "tables": [{"of": "From the path's start over the saddle. The molecule can desorb instead, so this doesn't rank gases by how readily they react.", "rates": [{"celsius": 100, "log10_per_second": {"r²SCAN+rVV10": 7.3, "HSE06-D3(BJ)": 7.7, "rev-vdW-DF2": 6.9, "RPBE": 5.1}, "spread_in_decades": 0.8}, {"celsius": 200, "log10_per_second": {"r²SCAN+rVV10": 8.3, "HSE06-D3(BJ)": 8.7, "rev-vdW-DF2": 8.1, "RPBE": 6.6}, "spread_in_decades": 0.6}, {"celsius": 300, "log10_per_second": {"r²SCAN+rVV10": 9.0, "HSE06-D3(BJ)": 9.3, "rev-vdW-DF2": 8.8, "RPBE": 7.6}, "spread_in_decades": 0.5}, {"celsius": 400, "log10_per_second": {"r²SCAN+rVV10": 9.5, "HSE06-D3(BJ)": 9.7, "rev-vdW-DF2": 9.3, "RPBE": 8.3}, "spread_in_decades": 0.4}]}, {"of": "Backwards from the path's end over the saddle.", "rates": [{"celsius": 100, "log10_per_second": {"r²SCAN+rVV10": 8.8, "HSE06-D3(BJ)": 9.1, "rev-vdW-DF2": 8.8, "RPBE": 9.8}, "spread_in_decades": 0.3}, {"celsius": 200, "log10_per_second": {"r²SCAN+rVV10": 9.6, "HSE06-D3(BJ)": 9.8, "rev-vdW-DF2": 9.6, "RPBE": 10.4}, "spread_in_decades": 0.2}, {"celsius": 300, "log10_per_second": {"r²SCAN+rVV10": 10.1, "HSE06-D3(BJ)": 10.3, "rev-vdW-DF2": 10.1, "RPBE": 10.7}, "spread_in_decades": 0.2}, {"celsius": 400, "log10_per_second": {"r²SCAN+rVV10": 10.4, "HSE06-D3(BJ)": 10.6, "rev-vdW-DF2": 10.4, "RPBE": 11.0}, "spread_in_decades": 0.2}]}]}, "notes": ["HSE06-D3(BJ)'s exact exchange is on VASP's coarser grid (PRECFOCK = Fast). "], "states": {"about": "All of these are r²SCAN+rVV10's, unless a key names another method. An atom's number is its place in the cell, and a bonded neighbour is any atom within about 1.3 times the sum of the covalent radii, which at a saddle can be a mere contact. Energies count from the surface before the step, with any arriving gas far away. An imaginary wavenumber is from DFT's curvature along a direction that the optimiser's model gave, so its size is roughly a lower limit. A slab's gap and edges are those of the whole thin slab at its k-points, surface states and underside included, so they aren't the material's own. Where a molecule has no bound empty level, its LUMO is a state of its box. The dipole is the whole cell's, and is positive where its positive end is on top. Bader's charges are from VASP's smooth valence density, in basins that critic2 found, and in tests lay up to 0.23 e from those of our DFT code (about 6% of Si's, and 10% of H's). ", "in_order": [{"state": "the surface before the step", "is": "a minimum", "bonded_neighbours_Å": {"O87": "Hf84 2.07, Hf91 2.10, Hf89 2.13", "Hf98": "O108 1.97, O74 1.99, O95 2.11, O77 2.24, O104 2.25, O101 2.25"}, "bader_charges_e": {"O87": -1.33, "Hf98": 2.62}, "gap_eV": {"r²SCAN+rVV10": 4.52, "HSE06-D3(BJ)": 5.62}, "band_edges_from_the_vacuum_eV": {"r²SCAN+rVV10": {"highest_filled": -6.86, "lowest_empty": -2.34}, "HSE06-D3(BJ)": {"highest_filled": -7.55, "lowest_empty": -1.94}}, "dipole_e_Å": -0.01}, {"state": "the arriving gas", "is": "a molecule of TiCl₄", "lengths_Å": {"Ti109–Cl110": 2.17}, "bonded_neighbours_Å": {"Ti109": "Cl113 2.17, Cl112 2.17, Cl110 2.17, Cl111 2.17", "Cl110": "Ti109 2.17"}, "bader_charges_e": {"Ti109": 2.01, "Cl110": -0.5}, "homo_lumo_gap_eV": {"r²SCAN+rVV10": 4.08, "HSE06-D3(BJ)": 5.12}}, {"state": "the path's start", "is": "a minimum", "energy_eV": -3.14, "lengths_Å": {"Ti109–O87": 3.29, "Cl110–Hf98": 2.71, "Ti109–Cl110": 2.39}, "bonded_neighbours_Å": {"O87": "Hf84 2.06, Hf91 2.09, Hf89 2.17", "Hf98": "O74 2.04, O95 2.10, O77 2.12, O104 2.16, O101 2.18, O108 2.32, Cl110 2.71", "Ti109": "O108 1.75, Cl112 2.19, Cl111 2.31, Cl110 2.39, Cl113 2.53", "Cl110": "Ti109 2.39, Hf98 2.71"}, "bader_charges_e": {"O87": -1.32, "Hf98": 2.65, "Ti109": 2.11, "Cl110": -0.62, "sum over the atoms from the gas": -0.3}, "gap_eV": {"r²SCAN+rVV10": 2.3, "HSE06-D3(BJ)": 3.51}, "dipole_e_Å": -0.29, "other_bonds_since_the_reactants": "Hf89–Cl113, Hf91–Cl111 and O108–Ti109 formed"}, {"state": "the saddle", "is": "a saddle", "energy_eV": -2.78, "lengths_Å": {"Ti109–O87": 2.11, "Cl110–Hf98": 2.5, "Ti109–Cl110": 3.58}, "angles_deg": {"Cl110–Ti109–O87": 108, "Ti109–Cl110–Hf98": 69}, "bonded_neighbours_Å": {"O87": "Ti109 2.11, Hf84 2.16, Hf91 2.22, Hf89 2.24", "Hf98": "O95 2.10, O77 2.13, O74 2.13, O104 2.16, O101 2.23, O108 2.25, Cl110 2.50", "Ti109": "O108 1.78, O87 2.11, Cl112 2.20, Cl111 2.28, Cl113 2.37", "Cl110": "Hf98 2.50"}, "bader_charges_e": {"O87": -1.34, "Hf98": 2.65, "Ti109": 2.13, "Cl110": -0.69, "sum over the atoms from the gas": -0.28}, "gap_eV": {"r²SCAN+rVV10": 2.38, "HSE06-D3(BJ)": 3.49}, "dipole_e_Å": -0.54, "other_bonds_since_the_reactants": "Hf89–Cl113, Hf91–Cl111 and O108–Ti109 formed"}, {"state": "the path's end", "is": "a minimum", "energy_eV": -3.05, "lengths_Å": {"Ti109–O87": 2.07, "Cl110–Hf98": 2.89, "Ti109–Cl110": 4.44}, "bonded_neighbours_Å": {"O87": "Ti109 2.07, Hf84 2.16, Hf91 2.24, Hf89 2.24", "Hf98": "O74 2.06, O77 2.09, O95 2.13, O101 2.15, O104 2.16, O108 2.22, Cl110 2.89", "Ti109": "O108 1.78, O87 2.07, Cl112 2.21, Cl111 2.27, Cl113 2.37", "Cl110": "Hf88 2.57, Hf98 2.89"}, "bader_charges_e": {"O87": -1.34, "Hf98": 2.66, "Ti109": 2.13, "Cl110": -0.7, "sum over the atoms from the gas": -0.3}, "gap_eV": {"r²SCAN+rVV10": 2.53, "HSE06-D3(BJ)": 3.68}, "dipole_e_Å": -0.42, "other_bonds_since_the_reactants": "Hf88–Cl110, Hf89–Cl113, Hf91–Cl111 and O108–Ti109 formed"}]}, "structures": {"about": "Positions in Å of the reacting groups and the atoms that hold them, with the vacuum along +z. The slab is periodic in its plane, so two bonded atoms may be printed a cell apart. The minima and saddles are r²SCAN+rVV10's.", "the path's start": "O74 6.06 6.45 12.33; O77 3.26 7.29 12.62; Hf84 7.80 5.38 13.14; O87 6.42 3.85 13.33; Hf88 2.01 5.69 13.30; Hf89 7.61 2.04 13.42; Hf91 4.45 3.23 13.63; O95 6.39 8.77 13.92; Hf98 4.97 7.22 13.88; O101 3.93 5.31 14.08; O104 3.93 9.06 14.27; O108 6.75 6.09 14.85; Ti109 6.33 5.23 16.31; Cl110 4.67 6.93 16.56; Cl111 4.76 3.53 16.38; Cl112 7.50 5.81 18.06; Cl113 7.93 3.33 15.84", "the saddle": "O74 6.03 6.33 12.34; O77 3.24 7.27 12.64; Hf84 7.77 5.43 13.15; O87 6.49 3.86 13.88; Hf88 2.03 5.67 13.36; Hf89 7.64 1.99 13.43; Hf91 4.40 3.16 13.65; O95 6.38 8.73 13.86; Hf98 4.93 7.21 13.93; O101 4.01 5.18 13.88; O104 3.94 9.11 14.21; O108 6.65 6.14 14.90; Ti109 6.45 4.65 15.84; Cl110 3.68 6.90 16.07; Cl111 4.59 3.40 16.32; Cl112 6.92 5.37 17.87; Cl113 8.13 2.99 16.00", "the path's end": "O74 6.05 6.39 12.33; O77 3.26 7.27 12.61; Hf84 7.79 5.45 13.13; O87 6.54 3.87 13.90; Hf88 2.03 5.72 13.44; Hf89 7.66 1.99 13.43; Hf91 4.42 3.17 13.65; O95 6.39 8.73 13.85; Hf98 4.94 7.18 13.86; O101 4.10 5.20 13.88; O104 3.97 9.08 14.24; O108 6.59 6.15 14.92; Ti109 6.53 4.62 15.83; Cl110 2.69 6.84 15.65; Cl111 4.62 3.52 16.36; Cl112 7.05 5.39 17.84; Cl113 8.18 2.93 16.01"}, "run_times": ["search for the step's paths with the learned potential PET-MAD and D3(BJ) (113 atoms): 2,333 s on 16 vCPUs (Intel Xeon).", "first guesses at the step's saddles with the learned potential PET-MAD and D3(BJ) (113 atoms): 303 s on 16 vCPUs (Intel Xeon).", "searches for saddles and their ends with a learned potential, and not DFT, 3 runs (113 atoms): 8 to 158 s each on one shared H100.", "turning groups about their bonds, with no energies: 3 s on 4 vCPUs (AMD EPYC).", "relaxations with a learned potential, and not DFT, 2 runs (113 atoms): 25 to 49 s each on one shared H100.", "checks of the proposed structures with the learned potential PET-MAD and D3(BJ), 2 runs (113 atoms): 24 to 1,213 s each on 8 vCPUs (AMD EPYC).", "r²SCAN+rVV10 relaxation in VASP, with the learned potential PET-MAD choosing the steps, 9 runs (108 to 113 atoms): 436 to 868 s each on 32 vCPUs (AMD EPYC, Intel Xeon).", "r²SCAN+rVV10 single point in VASP, after a rough start in RPBE, 12 runs (108 to 113 atoms): 359 to 1,064 s each on 32 vCPUs (AMD EPYC, Intel Xeon).", "r²SCAN+rVV10 relaxation of a molecule in VASP, with the learned potential PET-MAD choosing the steps (5 atoms): 191 s on 8 vCPUs (AMD EPYC).", "r²SCAN+rVV10 single point of a molecule in VASP, after a rough start in RPBE (5 atoms): 210 s on 8 vCPUs (AMD EPYC).", "r²SCAN+rVV10 search for saddles and their ends in VASP, with the learned potential PET-MAD choosing the steps (113 atoms): 7,396 s on 32 vCPUs (AMD EPYC).", "search for the lowest product with the learned potential PET-MAD and D3(BJ) (113 atoms): 349 s on 16 vCPUs (AMD EPYC).", "rev-vdW-DF2 single point in VASP, after a rough start in RPBE, 5 runs (108 to 113 atoms): 394 to 1,175 s each on 16 vCPUs (AMD EPYC, Intel Xeon).", "RPBE single point in VASP, after a rough start in RPBE, 5 runs (108 to 113 atoms): 385 to 753 s each on 16 vCPUs (AMD EPYC).", "HSE06-D3(BJ) single point in VASP, after a rough start in RPBE, 5 runs (108 to 113 atoms): 2,107 to 15,514 s each on 32 vCPUs (AMD EPYC, Intel Xeon).", "rev-vdW-DF2 single point of a molecule in VASP, after a rough start in RPBE (5 atoms): 841 s on 8 vCPUs (AMD EPYC).", "RPBE single point of a molecule in VASP, after a rough start in RPBE (5 atoms): 155 s on 8 vCPUs (AMD EPYC).", "HSE06-D3(BJ) single point of a molecule in VASP, after a rough start in RPBE (5 atoms): 67 s on 8 vCPUs (AMD EPYC).", "r²SCAN+rVV10 force constants by finite differences in VASP, 4 runs (108 to 113 atoms): 7,564 to 11,847 s each on 32 vCPUs (AMD EPYC).", "r²SCAN+rVV10 force constants by finite differences in VASP (5 atoms): 1,065 s on 8 vCPUs (Intel Xeon)."]}